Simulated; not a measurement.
{"formula": "Ba6SnNb4O18", "space_group": "R-3m", "property": "Seebeck coefficient against doping and temperature", "of": {"carriers": "electrons"}, "method": {"name": "Boltzmann equation at a constant relaxation time, on HSE06's bands with spin–orbit coupling, as our own script fitted them to its levels and r²SCAN's", "program": "The DFT code and BoltzTraP2 26.3.1", "known_error": "In our only tests with gaps over 1 eV in r²SCAN, on three oxides and TiCoSb, whose gaps reach 2.2 eV, it fell short of all 14 measured coefficients, typically by a third. Our checks add no k-points between the lines that a note describes, so a value can occasionally be off by several times what they show, above all where many bands cross near an edge, as in a supercell."}, "notes": ["Each mass is that of one parabolic band with as many electrons and the same conductivity or Seebeck coefficient.", "While one sign of carrier conducts, the coefficient depends on how the relaxation time changes with energy, and not on its length. The second set of values has scattering in proportion to the density of states, which in doped crystals missed measurements by more, nearly always falling short, and sometimes had the wrong sign.", "Doping only moves the Fermi level in the static crystal's bands, which is crude at 10²¹ per cm³. Phonon drag and polarons are left out, and whether the crystal can be so doped or so heated isn't calculated.", "The remaining notes are on the crystal's structure and ground state.", "In a wide-gap oxide of Ti, V, Nb, Ta, Mo or W, the gap in r²SCAN is typically 0 to 15% below the measured edge of absorption, by our tests."], "caution": "Some of these results are doubtful; see the notes after them.", "values": {"net_doping_per_cm3": [1e+18, 1e+19, 1e+20, 1e+21], "seebeck_coefficient_microvolt_per_K": {"300 K": [-728, -531, -340, -161], "600 K": [-810, -611, -413, -217], "900 K": [-840, -641, -443, -244]}, "seebeck_coefficient_with_scattering_by_density_of_states_microvolt_per_K": {"300 K": [-584, -388, -206, -118], "600 K": [-748, -550, -356, -188], "900 K": [-816, -617, -420, -233]}, "seebeck_coefficient_by_axis_microvolt_per_K": {"a": {"300 K": [-732, -534, -343, -163], "600 K": [-811, -613, -415, -218], "900 K": [-841, -642, -444, -245]}, "c": {"300 K": [-638, -441, -251, -72], "600 K": [-716, -518, -320, -122], "900 K": [-751, -552, -354, null]}}, "conductivity_over_relaxation_time_1e18_per_ohm_m_s": {"300 K": [0.0096, 0.096, 0.94, 8.9], "600 K": [0.0087, 0.087, 0.86, 8.5], "900 K": [0.0081, 0.081, 0.81, 8.0]}, "conductivity_over_relaxation_time_by_axis_1e18_per_ohm_m_s": {"a": {"300 K": [0.014, 0.14, 1.4, 13], "600 K": [0.013, 0.13, 1.3, 13], "900 K": [0.012, 0.12, 1.2, 12]}, "c": {"300 K": [0.001, 0.01, 0.092, 0.54], "600 K": [0.00044, 0.0044, 0.043, 0.32], "900 K": [0.00027, 0.0027, 0.026, null]}}, "fermi_level_above_the_conduction_band_bottom_eV": {"300 K": [-0.13, -0.07, -0.01, 0.06], "600 K": [-0.35, -0.23, -0.11, 0.03], "900 K": [-0.57, -0.39, -0.21, -0.02]}, "conductivity_mass_in_electron_masses": {"300 K": [2.9, 2.9, 3.0, 3.2], "600 K": [3.3, 3.3, 3.3, 3.3], "900 K": [3.5, 3.5, 3.5, 3.5]}, "seebeck_mass_in_electron_masses": {"300 K": [6.2, 6.2, 6.5, 6.8], "600 K": [5.8, 5.8, 5.8, 5.6], "900 K": [4.9, 4.9, 4.8, 4.6]}, "highest_power_factor_over_relaxation_time_1e10_W_per_m_K2_s": {"300 K": 23, "600 K": 40, "900 K": 48}, "doping_at_that_power_factor_per_cm3": {"300 K": 1e+21, "600 K": 1e+21, "900 K": 1e+21}, "seebeck_coefficient_at_that_power_factor_microvolt_per_K": {"300 K": -164, "600 K": -217, "900 K": -244}, "gap_of_these_bands_eV": 4.75}, "structure": {"cell": {"a": 5.816, "c": 42.607}, "sites": [["Ba", "6c", 0, 0, 0.086], ["Ba", "6c", 0, 0, 0.1864], ["Ba", "6c", 0, 0, 0.3614], ["Sn", "3a", 0, 0, 0], ["Nb", "6c", 0, 0, 0.2762], ["Nb", "6c", 0, 0, 0.4492], ["O", "18h", 0.1635, 0.8365, 0.6944], ["O", "18h", 0.1636, 0.8364, 0.2521], ["O", "18h", 0.1634, 0.8366, 0.5313]], "relaxed_in": "r²SCAN", "starting_structure": "a calculated one from the Materials Cloud three-dimensional crystals database, as copied in the data set Massive Atomic Diversity"}, "ground_state": {"method": "r²SCAN", "program": "dft", "energy_above_hull_meV_per_atom": 0, "magnetic_order": "none"}, "notes_on_the_results": {"notes": ["The bands are r²SCAN's, corrected by a fit to HSE06's own levels at 34 k-points. Near the edges the fit misses a point that is left out of it by about 7 meV, on average.", "The bands have a gap of 4.75 eV, against a gap of 3.75 eV in r²SCAN with spin–orbit coupling.", "The sums count the calculated bands' states within 1.2 eV of the band edges, with BoltzTraP2's limit on the Fermi function's argument (fd._FD_XMAX) set to 60. For the second set, our script finds the mean squared velocity at each energy in bins of 0.005 meV, on up to eight randomly shifted k-meshes.", "BoltzTraP2 interpolated the bands from 529 k-points that symmetry leaves distinct, and misses further points near the edges by about 1 meV. The crystal's lattice planes lie up to 14.2 Å apart, so each k-point near a band edge was put on a line of 16 across the zone, at right angles to those planes. As a check, the sums were repeated with lines of half as many, and with a Fourier series that is smoother from one line to the next, each time with other random shifts. That changes the given tables of Seebeck coefficients and conductivities by 1% or less, with a coefficient's size taken as at least 86 μV/K and at most 500. The values along an axis are null wherever it conducts under 2% as well as the best, since the fit's errors of a few meV can exceed the bands' own dispersion along it.", "The values without an axis are for grains of all orientations side by side. It can conduct under 5% as well along c as it does at best, so the coefficient there is of little use.", "The highest power factor is sought among the dopings of 10¹⁷ to 10²¹ per cm³ that give the coefficient the carriers' own sign, and leave the Fermi level within 0.5 eV of the gap. At 600 and 900 K it is still rising at one of those limits."]}, "run_times": {"this_property": ["r²SCAN+SOC single point with band energies, 5 runs (29 atoms, 32 k-points): from 17 s (bands at 4 k-points) to 65 s (bands at 37 k-points) on 16 vCPUs (AMD EPYC), summing to 3.1 min.", "Gaussian-process model of a hybrid's correction to the bands, 3 runs: 1 to 2 s each on 4 vCPUs (AMD EPYC), summing to 5 s.", "HSE06+SOC single point with band energies, 5 runs (29 atoms, 16 k-points, bands at 6 k-points, light settings): 2.3 to 2.7 min each on 32 vCPUs (AMD EPYC), summing to 13 min.", "r²SCAN+SOC single point with band energies, 8 runs (29 atoms, 32 k-points): from 57 s to 3.3 min (both of those: bands at 59 k-points) on 16 vCPUs (Intel Xeon), summing to 12 min.", "BoltzTraP2, band interpolation and Boltzmann transport, 3 runs (29 atoms, 29 bands): from 50 s (269 irreducible k-points) to 60 s (529 irreducible k-points) on 4 vCPUs (Intel Xeon), summing to 2.7 min.", "Together these used 11 vCPU-hours."]}}